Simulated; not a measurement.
{"formula": "GaGeTe", "space_group": "R-3m", "property": "orbital make-up of the electronic states", "method": {"name": "r²SCAN+rVV10, with Löwdin's projections of the states", "program": "our DFT code", "known_error": "In our tests on 61 crystals, our DFT code and VASP agreed within 0.05 eV on a centre and 1 point on a share nine times in ten, but another choice of orbitals often changes a share by 10 to 60% of itself, and typically moves a centre by 0.1 eV, or by 0.3 for an early metal's d and 0.7 for a metal's p."}, "notes": ["Our DFT code projects the states on free atoms' orbitals, made orthogonal by Löwdin's method, and our own script averages over energy, so counts and shares are approximate.", "A shell's centre is the mean energy of the middle 80% of its filled states, over all its element's atoms, and its marks are the means around their 10% and 90% points. Its count includes its share of the bonds, so a formally empty shell has one too.", "Energies are from the valence-band top, and states are counted down to −17 eV. A shell may have gaps between its marks, so its centre is a mean and needn't be a level. Weight in a distant band can pull a mark far out, and the centre too.", "The shares of the highest filled and the lowest empty state are means over any states that are degenerate with them. Those within 0.3 eV can differ, since a flatter band nearby can outweigh that state.", "The rest of the states lies in shells that aren't named, such as most elements' outer s, or in no orbital, as between the atoms.", "These states are calculated without spin–orbit coupling, which would split Te 5p.", "The remaining notes are on the crystal's structure and ground state.", "Without spin–orbit coupling, a narrow gap in r²SCAN+rVV10 of a compound of Sb, Te, Hg or Tl can be too wide as well as too narrow."], "structure": {"cell": {"a": 4.05, "c": 35.077}, "sites": [["Ga", "6c", 0, 0, 0.2472], ["Ge", "6c", 0, 0, 0.178], ["Te", "6c", 0, 0, 0.3835]], "relaxed_in": "r²SCAN+rVV10", "starting_structure": "a calculated one from the Materials Project"}, "values": {"filled_shells": {"Ga 4s": {"electrons_per_atom": 1.2, "centre_eV": -7.33, "lower_mark_eV": -12.3, "upper_mark_eV": -3.8}, "Ga 4p": {"electrons_per_atom": 1.9, "centre_eV": null, "lower_mark_eV": null, "upper_mark_eV": -2.0}, "Ge 4s": {"electrons_per_atom": 1.3, "centre_eV": -9.28, "lower_mark_eV": -11.7, "upper_mark_eV": -5.1}, "Ge 4p": {"electrons_per_atom": 2.7, "centre_eV": -3.63, "lower_mark_eV": null, "upper_mark_eV": -1.4}, "Te 5s": {"electrons_per_atom": 1.7, "centre_eV": -11.7, "lower_mark_eV": -12.9, "upper_mark_eV": -6.7}, "Te 5p": {"electrons_per_atom": 4.2, "centre_eV": -3.29, "lower_mark_eV": -6.5, "upper_mark_eV": -1.6}}, "shares_within_0.3_eV_of_the_valence_band_top_percent": {"Te 5p": 48, "Ge 4p": 32, "Ga 4p": 12, "Ga 4s": 5, "Te 5s": 1, "the rest": 2}, "shares_within_0.3_eV_of_the_conduction_band_bottom_percent": {"Ga 4s": 30, "Te 5p": 27, "Ga 4p": 12, "Ge 4s": 11, "Ge 4p": 10, "Te 5s": 4, "the rest": 7}, "shares_of_the_highest_filled_state_percent": {"Te 5p": 51, "Ge 4p": 31, "Ga 4p": 11, "Ga 4s": 4, "Te 5s": 1, "the rest": 2}, "shares_of_the_lowest_empty_state_percent": {"Ge 4s": 59, "Ge 4p": 29, "Te 5p": 6, "Te 5s": 3, "Ga 4s": 2, "the rest": 1}}, "ground_state": {"method": "r²SCAN+rVV10", "program": "our DFT code", "energy_above_hull_meV_per_atom": 0, "magnetic_order": "none"}, "notes_on_the_results": {"notes": ["Part of Ga 4p lies far down, among the s bands, which pull its lower mark down to −12.0 eV, and can pull its centre too, which comes out at −5.02 eV, so neither is given as a value.", "Part of Ge 4p lies far down, among the s bands, which pull its lower mark down to −8.7 eV, so that isn't given as a value."]}, "run_times": {"this_property": ["Our DFT code, r²SCAN+rVV10 single point with density of states (6 atoms, 9×9×9 k-mesh, 16×16×16 k-mesh for the density of states): 16 s on 16 vCPUs (AMD EPYC)."]}}